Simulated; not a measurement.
{"property": "hyperfine couplings of a paramagnetic defect, as ESR and ENDOR would see them", "host": "bixbyite Y₂O₃", "formula": "Y2O3", "defect": "Co on a site of Y", "symbol": "Co_Y", "charge": -1, "spin_S": "3/2", "lies_on": "site 1 of Y's 2 kinds (6 O at a mean 2.28 Å in the crystal)", "method": "Every coupling is calculated by DFT, and not measured, in the plane-wave PAW program VASP 6.6.1 (a patched build), with the tensors as in Szász, Hornos, Marsman and Gali (Phys. Rev. B 88, 075202). Each is under its method's name: the screened hybrid HSE06; DD-PBE0, an unscreened hybrid with a share of 1/ε∞ = 0.267 of exact exchange (with ε∞ from r²SCAN in our DFT code); the meta-GGA r²SCAN; or the GGA PBEsol. With less exact exchange a trapped carrier tends to spread further. The cell has 160 sites, on r²SCAN's lattice from our DFT code, with the Γ point alone, a cutoff of 400 eV and the PAW files Co_pv, O and Y_sv. The starting structure and the spin came from an earlier search over sites, shapes and spins, in r²SCAN and HSE06 in our DFT code. HSE06 relaxed it at that spin, aiming at forces under 0.05 eV/Å. Each method was then made self-consistent at that one structure and spin, from HSE06's orbitals. The contact term includes VASP's perturbative term for the core's polarisation at Co and O, which VASP finds with a GGA's potential in every method. It leaves out the frozen core's polarisation at Y. No zero-field splitting is given, since this method can't give one for spins on heavier atoms or on separate anions. The calculation is scalar-relativistic, with no spin–orbit coupling, and so has no g shift and no orbital term. It has no vibrations either. Nuclear spins, moments and abundances are from EasySpin's table, after Stone (IAEA INDC(NDS)-0658 and 0650).", "lab_check": "For transition-metal guests' own nuclei, the method missed its check against 28 measured couplings: HSE06's median error in a coupling's size was 39%, with 8 within 30%. DD-PBE0's was 39%, r²SCAN's 51% and PBEsol's 48%. Even the 16 d³ and d⁵ ions of V to Fe, which have little orbital moment, were all too small in size in HSE06, by 30 to 57%. The 5 d⁷ and d⁸ ions of Co, Ni and Cu, whose orbital term is left out, were all too large, by 15 to 216%. For nuclei other than transition-metal guests' own, the method passed its check against 73 measured couplings of 45 centres: HSE06's median error in a coupling's size was 7%, with 65 within 30%. DD-PBE0's was 7%, r²SCAN's 10% and PBEsol's 19%. HSE06's median error in 16 measured quadrupole couplings' sizes was 8%, and 58 of 71 centres had the point group of their source's model. Signs weren't checked, and many of the measured values were read from abstracts or from others' tables. Another 8 measured centres have no finished calculation.", "known_error": "In tests in HSE06 on a few centres, the largest coupling of the atom with the most spin changed by up to 7% in a cell twice as large (5 centres, in SiC, AlN, Si₃N₄ and HfO₂), by up to 3% with a higher cutoff and finer grids (9 centres), and by under 1% when relaxed further (10). In the first two of those tests, weaker couplings changed by up to 11% and 6%. All of those were at the Γ point. For five more centres in smaller cells of InGaZnO₄, In₂O₃ and ZnO, three of them at a mean-value point, the higher cutoff and finer grids changed none by over 4%. In narrower gaps the spin reaches further, and the errors are larger: for Se⁺ in Si, in PBEsol, 512 sites on a mesh changed the nearest Si's coupling by about 20%, and a weaker one by over a factor of two. Each PAW file was tested on a few small radicals or free ions, against all-electron X2C in PySCF in the same functional, with the coupling's operator by our own code. Each isotope below has VASP's error in a for the worst test with s-like spin, and for the worst with pure p or d spin, whose a comes from polarisation alone, where there was such a test. Those errors are percentages of the all-electron HSE06 value, and a positive one lies on the side away from zero. With p or d spin, much of r²SCAN's and PBEsol's difference from HSE06 in a is this error in the core's treatment, so b and the atoms' spins compare the functionals more fairly. The field gradients weren't tested in that way. Quadrupole couplings of B, Zn, Ga, Ge and In may be somewhat off. Searching 47 defects again, with three times the random moves, found a state that was over 0.1 eV lower at 5 of their 154 stable charges (3%), all in oxides.", "definitions": "Couplings are for H = S·A·I, with the state's whole spin S, and include the sign of the isotope's magnetic moment. The isotropic part a is the contact term. The axial part b is half of the dipolar principal value of largest size, so an axial tensor has a + 2b along its axis and a − b across it. At g = 2, 28.0 MHz splits a line by 1 mT. Vzz is the electric field gradient's principal value of largest size, and η is |Vxx − Vyy|/|Vzz|. In the methods other than HSE06, b and Vzz are from the principal values whose axes lie nearest to HSE06's. An atom's spin is the net spin, in electrons, of all the space that is nearer to it than to any other atom, so a vacancy's is shared among its neighbours. The parts by angular momentum are those within its PAW sphere, which misses much of a diffuse orbital and can take in some of a neighbour's. Places are in Å from the defect's middle. They and the axes are in the Cartesian frame of the primitive cell below. A small v is a vacancy.", "notes": ["Spin lies in the d shell of Co. Except in high-spin d⁵ and octahedral d³, the missing orbital term can change its couplings by up to a factor of three, or even their sign."], "structure_in_HSE06": {"in_words": "One Co lies on a 6-fold site of Y, with 6 O at 2.25 to 2.27 Å.", "atoms_as_element_x_y_z_spin": ["Co 0.00 0.00 0.00 2.79", "O -1.37 1.02 -1.47 0.03", "O 1.02 -1.47 -1.37 0.03", "O -1.47 -1.37 1.02 0.03", "O 1.38 -1.01 1.48 0.03", "O -1.02 1.48 1.38 0.03", "O 1.48 1.38 -1.02 0.03"]}, "spin_on_all_atoms_by_element": {"HSE06": {"Co": 2.79, "O": 0.2, "Y": 0.01}, "DD-PBE0": {"Co": 2.8, "O": 0.19, "Y": 0.01}, "r²SCAN": {"Co": 2.73, "O": 0.26, "Y": 0.01}, "PBEsol": {"Co": 2.63, "O": 0.35, "Y": 0.02}}, "isotopes": {"⁵⁹Co": {"I": "7/2", "γ/2π_MHz/T": 10.077, "Q_barn": 0.42, "natural_abundance_percent": 100.0, "tests_on_radicals": {"with pure d spin": {"all_electron_a_in_HSE06_MHz": -307, "VASP's_error_percent": {"HSE06": 6, "r²SCAN": 34, "PBEsol": 7}}}}, "¹⁷O": {"I": "5/2", "γ/2π_MHz/T": -5.774, "Q_barn": -0.0256, "natural_abundance_percent": 0.038, "tests_on_radicals": {"with s-like spin": {"all_electron_a_in_HSE06_MHz": -275, "VASP's_error_percent": {"HSE06": 3, "r²SCAN": 15, "PBEsol": 6}}, "with pure p spin": {"all_electron_a_in_HSE06_MHz": -58.8, "VASP's_error_percent": {"HSE06": 5, "r²SCAN": 69, "PBEsol": 19}}, "VASP's_error_in_b_in_HSE06_percent": 2}}, "⁸⁹Y": {"I": "1/2", "γ/2π_MHz/T": -2.095, "natural_abundance_percent": 100.0, "tests_on_radicals": {"with pure d spin": "none", "with s-like spin": {"all_electron_a_in_HSE06_MHz": -782, "VASP's_error_percent": {"HSE06": 3, "r²SCAN": 4, "PBEsol": 3}}, "VASP's_error_in_b_in_HSE06_percent": 8}}}, "about_the_shells": "No symmetry was imposed on the runs. The approximate point group has those of the crystal's operations that keep the nearby atoms within 0.07 Å (0.2 Å in a flexible network, if its bonds match), and the main spins and their couplings within 15%, in HSE06 or on a mesh if one was run. Spins and tensors are averaged over it, since the supercell and its k-point often have less symmetry than the defect. Where they split like nuclei by more than that, the group found is too low. A shell is the nuclei of one element that lie about as far from the defect's middle and whose principal values match within about 5% of the largest, by symmetry or by chance. Its values are their mean, and its place, neighbours and axis are those of one of them. Only the defect's own atoms, those with the most spin and the most strongly coupled are given, and none that lies nearly as close to the defect's image in the next cell. The values are for one frozen structure, whose spin can be gathered on fewer atoms than ESR finds. A real centre that hops or tunnels between like distortions shows their average, and one on another of the host's sites may differ.", "approximate_point_group": "S6", "shells": [{"nucleus": "⁵⁹Co", "count": 1, "role": "the defect's own and the one with the most spin in HSE06", "place_Å": "0.00 0.00 0.00", "neighbours": "6 O at 2.25 to 2.27 Å", "spin_on_each_atom": {"HSE06": 2.792, "DD-PBE0": 2.799, "r²SCAN": 2.728, "PBEsol": 2.629}, "spin_in_its_sphere_in_HSE06": {"s": 0.01, "p": 0.008, "d": 2.749}, "isotropic_a_MHz": {"HSE06": -165, "DD-PBE0": -167, "r²SCAN": -142, "PBEsol": -131}, "core's_part_of_a_in_HSE06_MHz": -241, "axial_b_MHz": {"HSE06": 7.86, "DD-PBE0": 7.71, "r²SCAN": 7.23, "PBEsol": 11.6}, "principal_values_in_HSE06_MHz": [-173, -173, -150], "axis_of_b_in_HSE06": "0.58 0.58 0.58", "quadrupole_coupling_eQVzz/h_MHz": {"HSE06": 70.2, "DD-PBE0": 69.6, "r²SCAN": 67.6, "PBEsol": 80.6}, "η_in_HSE06": 0.0}, {"nucleus": "¹⁷O", "count": 6, "place_Å": "1.02 -1.47 -1.37", "from_the_nearest_atom_with_the_most_spin_Å": 2.25, "neighbours": "3 Y at 2.22 to 2.29 Å and 1 Co at 2.25 Å", "spin_on_each_atom": {"HSE06": 0.032, "DD-PBE0": 0.031, "r²SCAN": 0.041, "PBEsol": 0.054}, "spin_in_its_sphere_in_HSE06": {"s": 0.003, "p": 0.025}, "isotropic_a_MHz": {"HSE06": -8.41, "DD-PBE0": -8.35, "r²SCAN": -9.92, "PBEsol": -9.35}, "core's_part_of_a_in_HSE06_MHz": 1.3, "axial_b_MHz": {"HSE06": -2.06, "DD-PBE0": -2.03, "r²SCAN": -2.37, "PBEsol": -2.69}, "principal_values_in_HSE06_MHz": [-12.5, -6.73, -5.98], "axis_of_b_in_HSE06": "-0.41 0.65 0.64", "quadrupole_coupling_eQVzz/h_MHz": {"HSE06": -2.06, "DD-PBE0": -2.07, "r²SCAN": -2.24, "PBEsol": -2.31}, "η_in_HSE06": 0.16}, {"nucleus": "⁸⁹Y", "count": 6, "place_Å": "-2.97 0.00 -2.63", "from_the_nearest_atom_with_the_most_spin_Å": 3.97, "neighbours": "6 O at 2.22 to 2.36 Å", "spin_on_each_atom": {"HSE06": 0.002, "DD-PBE0": 0.002, "r²SCAN": 0.002, "PBEsol": 0.003}, "spin_in_its_sphere_in_HSE06": {"p": 0.001, "d": 0.002}, "isotropic_a_MHz": {"HSE06": -0.39, "DD-PBE0": -0.38, "r²SCAN": -0.51, "PBEsol": -0.7}, "axial_b_MHz": {"HSE06": -0.07, "DD-PBE0": -0.07, "r²SCAN": -0.09, "PBEsol": -0.12}, "principal_values_in_HSE06_MHz": [-0.54, -0.35, -0.27], "axis_of_b_in_HSE06": "0.75 0.47 0.47"}], "agreement_between_methods": {"about": "Each is against HSE06. The overlap is 1 − Σ|s − s′|/Σ(|s| + |s′|) over all atoms, and is 1 where their spins are the same. The counts and the mean are over the shells above that have a principal value of 5 MHz or more in HSE06, and the mean is of the changes' sizes, in the principal value whose axis lies nearest to that of HSE06's largest. DD-PBE0 has nearly HSE06's share of exact exchange in this host, so their agreement is little test.", "DD-PBE0": {"overlap_of_the_atoms'_spins": 1.0, "shells_with_the_same_sign_of_a": "2 of 2", "same_strongest_shell": true, "mean_change_in_the_largest_principal_value_percent": 1}, "r²SCAN": {"overlap_of_the_atoms'_spins": 0.98, "shells_with_the_same_sign_of_a": "2 of 2", "same_strongest_shell": true, "mean_change_in_the_largest_principal_value_percent": 15}, "PBEsol": {"overlap_of_the_atoms'_spins": 0.95, "shells_with_the_same_sign_of_a": "2 of 2", "same_strongest_shell": true, "mean_change_in_the_largest_principal_value_percent": 18}}, "host_crystal": {"space_group": "Ia-3", "primitive_cell_Å": ["5.3045 5.3045 5.3045", "5.3045 -5.3045 -5.3045", "-5.3045 5.3045 -5.3045"], "supercell_matrix": [[-1, 1, 0], [0, -1, 1], [1, 2, 1]], "nearest_image_Å": 15}, "run_times": ["a rough start in PBEsol or PBEsol+U, an HSE06 relaxation, and the couplings in HSE06 and then in the three other methods, in VASP (160 atoms): 37,921 s on 32 vCPUs (Intel Xeon)."]}